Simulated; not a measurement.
{"formula": "BaMo2F8", "space_group": "Immm", "property": "relaxed structure and formation energy", "method": {"name": "r²SCAN+U (U = 2.7 eV on Mo)", "program": "dft", "known_error": "On oxides and halides with a U in our tests, it missed measured formation enthalpies by 0.03 eV per atom and volumes by 1% on average. Its competing phases and elements may have used any of our builds. Put on one zero, their energies agreed within 0.13 meV per atom in nine of ten, but about one magnetic run in fifty ended in another state."}, "notes": ["The hull is built from a list of measured and predicted phases of these elements, in the same method. Most of those were relaxed by a learned potential and then loosely by DFT, which in a few left the potential's cell as it was.", "The energies of the metals with a U, and of O₂, F₂ and Cl₂, each have a shift that is fitted to measured formation enthalpies.", "In our tests on fluorides of Cr and Co, the method favoured the metal's higher valence by about 0.2 eV per metal atom, which bears on the energy above the hull.", "A label such as F1 counts that element's sites, in the structure's order.", "The formation energy is relative to bcc Ba, Mo's fitted energy and F₂'s fitted energy.", "Our list of phases has no other structure of this formula, so none was compared.", "Its gap is called direct or indirect in the zone of the magnetic cell, which is twice as large as the crystal's primitive cell and folds its bands.", "The gap in r²SCAN+U may be too narrow, but a U on Mo or W can also open a gap in a crystal that is really a metal.", "r²SCAN+U can choose the wrong magnetic order, or give one to a crystal that really has none."], "caution": "Some of these results are doubtful; see the notes after them.", "values": {"formation_energy_eV_per_atom": -3.149, "energy_above_hull_meV_per_atom": 43, "band_gap_eV": 4.33, "gap_is_direct": true, "least_direct_gap_eV": 4.33, "density_g_per_cm3": 4.95, "volume_Å3_per_atom": 14.67, "magnetic_order": "antiferromagnetic", "kind_of_order_is_decided_in_this_method": true, "net_moment_μB_per_formula_unit": 0.0, "dimensions_of_bonding": 3, "is_polar": false, "nearest_neighbours_Å": {"Mo–F": 2.02, "Ba–F": 2.82}, "neighbours": {"Ba": "12 F (2 at 2.82, 8 at 2.84 and 2 at 2.95 Å) [BaF₁₂ cuboctahedron]", "Mo": "6 F (2 at 2.02, 2 at 2.07 and 2 at 2.12 Å) [MoF₆ octahedron, angles 75 to 104°]", "F1": "2 Mo at 2.12 Å (105° apart) and 1 Ba at 2.82 Å", "F2": "2 Mo at 2.07 Å (173° apart) and 1 Ba at 2.95 Å", "F3": "1 Mo at 2.02 Å and 2 Ba at 2.84 Å"}, "shortest_distances_of_other_pairs_Å": {"Mo–Mo": 3.37, "Ba–Mo": 3.7}, "lowest_mixture_of_other_formulas": [{"formula": "BaMoF5", "space_group": "P2_12_12_1", "share_of_atoms": 0.636, "formation_energy_eV_per_atom": -3.42, "structure_is_by_analogy": true}, {"formula": "MoF3", "space_group": "R-3c", "share_of_atoms": 0.364, "formation_energy_eV_per_atom": -2.795, "structure_is_from": "the Materials Project"}], "energy_above_that_mixture_meV_per_atom": 43}, "structure": {"cell": {"a": 4.125, "b": 8.226, "c": 9.511}, "sites": [["Ba", "2a", 0, 0, 0], ["Mo", "4j", 0.5, 0, 0.3227], ["F", "4g", 0, 0.3431, 0], ["F", "4i", 0, 0, 0.3099], ["F", "8l", 0, 0.3472, 0.3434]], "relaxed_in": "r²SCAN+U (U = 2.7 eV on Mo)", "before_relaxation": {"source": "a calculated one from the Alexandria database", "space_group": "C2/m", "cell": {"a": 8.899, "b": 9.728, "c": 4.206, "beta": 110.84}, "sites": [["Ba", "2a", 0, 0, 0], ["Mo", "4h", 0, 0.3229, 0.5], ["F", "4g", 0, 0.3062, 0], ["F", "4i", 0.3449, 0, 0.3415], ["F", "8j", 0.1529, 0.1563, 0.6368]]}}, "notes_on_the_results": {"notes": ["DFT reaches this structure both by itself and after a learned potential has taken the relaxation's first steps. No distortion of lower symmetry was looked for, except any that an order of spins or orbitals brings, so the crystal may be unstable against one.", "The crystal's relaxation began in space group C2/m with 11 atoms in the primitive cell, and ended within 0.03 Å of the higher symmetry of space group Immm.", "Through its 12 F, Ba shares faces with 2 Ba and 4 Mo, and corners with 4 Mo. Through its 6 F, Mo shares faces with 2 Ba, an edge with 1 Mo, and corners with 2 Ba and 2 Mo (Mo–F–Mo 173°).", "Occupations of the d shells' natural orbitals, out of 1 for each spin, with U = 2.7 eV on Mo: Mo, majority 0.98 × 3, 0.23, 0.22 and minority 0.20, 0.19, 0.10, 0.08 × 2.", "A U works against bonds between atoms of Mo or W, and favours moments in their place. In our tests the U stretched the Mo–Mo pairs of four halides 0.6 to 0.7 Å beyond their measured lengths, which r²SCAN alone missed by 0.2 to 0.3. It stretched two other crystals' by 0.2, and left several as they were. In this crystal, atoms of Mo or W have moments, and their polyhedra share edges or faces. Not all such neighbours really bond. But if these do, their moments, their couplings and the gap may be false, and a form with shorter bonds may be more stable."]}, "run_times": {"relaxation_and_ground_state": ["The learned potential PET-MAD, first guess at the structure, which DFT may not use (11 atoms): 12 s on 4 vCPUs (AMD EPYC).", "r²SCAN+U single point, 13 runs: from 6 s (11 atoms, 75 k-points, light settings) to 21 s (22 atoms, 36 k-points, spin-polarised, light settings) on 4 vCPUs (AMD EPYC), summing to 3.5 min.", "r²SCAN+U single point, 11 runs (spin-polarised, light settings): from 10 s (22 atoms, 40 k-points) to 14 s (22 atoms, 80 k-points) on 16 vCPUs (AMD EPYC), summing to 2.3 min.", "r²SCAN+U search for the lowest filling of the orbitals (11 atoms, 18 k-points, spin-polarised, light settings): 73 s on 4 vCPUs (AMD EPYC).", "r²SCAN+U single point (11 atoms, 75 k-points, spin-polarised): 38 s on 4 vCPUs (AMD EPYC).", "r²SCAN+U relaxation, 10 runs (spin-polarised): from 6 s (11 atoms, 45 k-points, 2 steps) to 34 s (22 atoms, 144 k-points, 2 steps) on 16 vCPUs, summing to 3.0 min.", "r²SCAN+U single point with band energies, 2 runs (22 atoms, 144 k-points, spin-polarised): 29 s (bands at 24 k-points) and 61 s (bands at 146 k-points) on 16 vCPUs (AMD EPYC).", "Together these used 2.2 vCPU-hours."]}}